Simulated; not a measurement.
{"material": "amorphous Al₇₅Si₂₅ oxynitride with 50% N", "nominal_atomic_percent": {"Al": 32.61, "N": 28.26, "O": 28.26, "Si": 10.87}, "how_its_cells_were_made": "The learned potential PET-MAD-S 1.6 cooled 6 melts of about 100 atoms (starting temperature 3700 to 4300 K) at 82 to 94 K/ps, with its pressure corrected to DFT's, to 45% of their starting temperature, and then to 300 K in a few ps. VASP, in r²SCAN+rVV10 without spin, then relaxed each glass's atoms and volume at 0 K. Springs kept the hot anions from pairing. So fast a quench leaves more disorder than a real glass has, and the composition may really crystallise or unmix.", "cell": "Number 1 of 6. One cell's values scatter about the glass's.", "atoms_in_the_cell": {"Al": 32, "N": 28, "O": 28, "Si": 11}, "structure": {"method": "A learned potential's quench, last relaxed in r²SCAN+rVV10 by our DFT code.", "cubic_cell_side_angstrom": 10.248, "positions_angstrom": {"Al": [[8.22, 2.91, 6.87], [4.23, 1.68, 9.97], [7.87, 4.9, 0.92], [4.57, 9.06, 5.22], [10.01, 8.57, 4.87], [2.73, 3.62, 4.68], [5.42, 3.3, 2.11], [3.84, 3.32, 7.5], [7.91, 3.55, 4.01], [5.65, 4.27, 5.94], [8.03, 9.23, 9.3], [1.71, 5.08, 9.17], [9.77, 7.15, 9.91], [2.33, 9.42, 4.17], [7.11, 9.1, 4.36], [3.17, 0.34, 7.04], [10.25, 2.71, 0.2], [9.43, 0.85, 4.94], [6.82, 5.85, 3.69], [8.72, 7.65, 2.17], [0.57, 5.58, 1.79], [1.91, 8.58, 8.65], [5.98, 1.03, 7.55], [9.23, 6.03, 7.43], [3.97, 6.47, 4.21], [7.19, 2.38, 9.97], [2.04, 6.71, 6.06], [1.15, 0.79, 2.65], [0.6, 3.14, 7.16], [2.38, 3.24, 1.56], [5.17, 9.09, 9.91], [4.37, 0.29, 2.33]], "N": [[9.28, 2.39, 3.89], [5.13, 4.54, 7.68], [6.14, 8.3, 5.77], [3.41, 8.35, 9.92], [1.52, 10.08, 7.69], [0.65, 10.13, 4.25], [0.11, 6.77, 5.93], [3.04, 7.9, 4.93], [7.19, 7.54, 3.14], [4.86, 1.89, 3.16], [2.42, 6.86, 7.91], [3.45, 0.38, 5.14], [6.37, 9.63, 8.49], [5.27, 9.29, 3.36], [9.17, 6.2, 1.11], [0.43, 4.87, 3.48], [1.13, 4.18, 0.59], [2.48, 9.67, 2.21], [4.65, 6.69, 2.43], [4.21, 1.57, 8.12], [4.15, 3.06, 5.62], [5.39, 7.13, 8.46], [6.94, 4.33, 2.52], [7.07, 3.26, 5.55], [2.08, 6.7, 1.61], [9.67, 1.61, 6.64], [9.98, 7.5, 3.43], [1.81, 2.55, 3.16]], "O": [[8.77, 8.97, 0.91], [0.92, 8.35, 10.19], [8.68, 7.7, 8.69], [0.46, 2.17, 8.83], [3.77, 4.32, 1.95], [7.56, 0.86, 0.5], [8.08, 0.0, 3.05], [2.78, 5.37, 4.97], [6.74, 5.21, 9.89], [4.17, 9.11, 7.23], [1.18, 3.29, 5.47], [6.15, 8.25, 0.8], [3.58, 5.63, 9.98], [2.15, 3.9, 7.88], [0.17, 5.89, 8.85], [2.76, 1.95, 0.54], [5.56, 2.76, 0.37], [8.59, 9.5, 5.37], [7.48, 5.79, 7.37], [9.45, 4.19, 7.21], [8.58, 3.34, 0.27], [5.87, 0.85, 5.79], [5.44, 5.6, 4.76], [7.19, 2.19, 8.22], [4.78, 0.27, 0.6], [9.29, 0.04, 8.9], [8.36, 5.39, 4.49], [10.08, 1.13, 1.39]], "Si": [[0.09, 0.74, 7.97], [0.43, 3.25, 3.94], [5.73, 8.43, 7.37], [5.75, 8.0, 2.35], [6.25, 5.59, 8.39], [2.24, 8.34, 1.06], [8.6, 0.26, 1.56], [3.57, 5.9, 1.42], [4.7, 1.6, 4.85], [3.78, 6.93, 8.91], [9.86, 6.09, 4.36]]}}, "density": {"method": "The volume that VASP's r²SCAN+rVV10 gave after the learned potential's quench.", "known_error": "It was 4% from the measured density (root mean square) in 45 oxide glasses and dense films.", "g_per_cm3": 3.1}, "thermal_conductivity": {"method": "Calculated by the harmonic theory of Allen and Feldman, in r²SCAN+rVV10 without spin, by our plane-wave PAW DFT code. That relaxed the cell's atoms again at its volume, to 0.003 eV/Å, and found its force constants by perturbation theory, at 500 eV and Γ. They were interpolated to 4×4×4 wavevectors, with the long-ranged forces of the Born charges. A mode's diffusivity sums its couplings to the others by the heat flux, and we gave that sum's delta function a Gaussian's standard deviation of 1.7 meV, which is four spacings of the lower half of the modes. The modes have Bose–Einstein statistics, and the structure is frozen at every temperature. Anharmonicity, the long free paths of sound waves, any electrons' heat and a film's interfaces are left out.", "known_error": "It usually reads low, and it failed its check on films. For about 55 bulk oxide glasses at room temperature, it gave a median 0.8 of the measured value, and 0.65 to 1.1 for eight in ten. About a quarter of those were measured as diffusivities, which we multiplied by our own heat capacities. For 19 oxide and nitride films the median was 0.8 too, but that range was 0.5 to 1.6, and it predicted the changes between one laboratory's films no better than assuming none. In–Zn and In–Ga–Zn oxides read 0.45 to 0.75, and no oxide of Hf or Zr could be checked. Other temperatures are nearly unchecked, and the cold values can be much lower still, as Si₃N₄'s was at 100 K.", "cautions": ["Some of these results are doubtful; see the notes after them."], "at_300_k_w_per_m_k": 1.46, "along_x_y_and_z_at_300_k_w_per_m_k": [1.4, 1.57, 1.42], "by_temperature_w_per_m_k": {"100 K": 0.562, "150 K": 0.894, "200 K": 1.14, "250 K": 1.33, "300 K": 1.46, "400 K": 1.64, "500 K": 1.74, "600 K": 1.8}, "notes_on_the_results": {"cautions": ["In this cell, halving or doubling the Gaussian changes the value at 100 K by 12%."]}}, "dielectric_response": {"method": "Perturbation theory in r²SCAN+rVV10 by our DFT code, on a shifted 2×2×2 mesh, with the ions' part from the harmonic modes at Γ. One soft mode can dominate that part in a cell.", "known_error": "These weren't themselves checked against measurements. In 356 oxide cells both constants were a median 2% above those of a method in VASP, whose static constant erred by about 25% against measured oxides. That one was 1.6 to 1.8 times too high for five of nine films with much La or Zr, and only 0.4 to 0.6 of the four highest measured constants, those of Nb₂O₅, SrTa₂O₆, LaLuO₃ and a bismuth borate.", "electronic_dielectric_constant": 3.52, "static_dielectric_constant": 9.76, "mean_born_charges_e": {"Al": 2.73, "N": -2.32, "O": -2.01, "Si": 3.08}}, "run_times": ["r²SCAN+rVV10 relaxation, perturbation theory with a field and Allen–Feldman sums in our DFT code (99 atoms): 338 s on 16 vCPUs (AMD EPYC)."]}